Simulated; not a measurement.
{"property": "the formation energy and dipole of a step, from a vicinal face", "crystal": "MoSi₂, in the C11b structure", "terrace": "(110)", "step": "the step along [3-31]", "vicinal_face": "(4 3 -3)", "PBEsol_sizes_ang": {"terraces' width": 7.9, "step's period": 7.82, "step's height": 2.26}, "series": ["The step along [3-31] on MoSi₂(110), by the terraces' width", "The step along [3-31] between (110) terraces, on the (4 3 -3) faces of C11b crystals, by the crystal"], "method": "Plane-wave PAW DFT in VASP 6.6.1, in r²SCAN+rVV10, PBEsol, RPBE and LDA, with the datasets Si and Mo_pv (made for PBE), a cutoff of 400 eV and 0.3 eV of first-order Methfessel–Paxton smearing, from which the energies are extrapolated to none. In rVV10, b is 11.95. PBEsol relaxed the atoms, keeping their symmetry, until no force passed 0.007 eV/Å, with rough real-space projectors and 12 k-points in the whole zone. Each method's energy is a single point on that structure, stretched to the method's own bulk lattice, on 59 k-points in PBEsol and as dense a mesh in the others. Each slab's energy includes a small correction for the truncation of its Ewald sum. The runs have no spin. There is no spin–orbit, zero-point or thermal term. No reconstruction was tried, though some real faces and edges have one.", "definitions": "A vicinal face is a regular staircase of terraces and steps, each one layer high. The step's energy is the face's energy less that of its terraces, for each period or length of step, so it includes the steps' interaction at this spacing. The terraces' part is read from a straight line through the energies of relaxed flat slabs of 4 to 12 layers, whose single points have 625 k-points, at as many Mo atoms for the area projected on the terrace. That fit, and the mean that gives the terrace's work function, weight the thicker slabs more. No edge with partly filled rows or swapped atoms was tried. The dipole is the fall in the work function from the flat terrace's, times the face's area for each period of step and the vacuum's permittivity, and is positive with its positive end outward. Each slab was cut from the bulk crystal with a centre of inversion, so that its two faces are alike, and no atom is held. Lengths are in Å, and atoms are listed from the outermost in. Neighbours are those within 3.13 Å as cut. An atom's move and the mean change in its distances to them are from the slab as cut. Its d centre is the mean energy of its filled d states, relative to the Fermi level.", "known_errors": "This method missed our check against 13 measured step energies, some of which are free energies at high temperature. r²SCAN+rVV10's median error was 17% (PBEsol 11%, LDA 14%, RPBE 41%), within our mark of 20%, but only 61% of clearly different pairs came in the right order, where we asked for 80%. Its eight values on Cu, Ag, Pt and Pb were all within 20%, and two on TiN(100) within 31%. On Nb(110) it was five times the measured value, whose surface probably held oxygen. Its dipoles were 28% under the measured one on Cu(111), and 76% under on Pt(111). In PBEsol tests, steps' energies on Cu(111), Cu(100), Ru(0001), Mo(110) and Ir(111) stayed within ±1.5% in slabs 16 to 24 Å thick. Al's were up to 17% higher at 18 Å than at 24 Å with a denser k-mesh and wider smearing, and their dipoles were up to 3.5 times as large, or of the other sign. From 24 to 36 Å, four of Al's then stayed within ±3%, though their dipoles still moved by 10 to 28%. One on Ir(110) varied by ±9% from 18 to 30 Å, one on Pb(100) by ±10% from 18 to 24 Å, and one on Pb(111) by ±13% from 18 to 36 Å. On wide terraces of Cu and Ag, a k-mesh 1.7 times as dense each way moved them by 1 to 3%. Relaxing in each method moved those on Cu, Ru, Mo and TiN(100) by at most 0.5%. None of 13 steps found a lower structure when shaken in a cell twice as long.", "step_energy_meV_per_period": {"r²SCAN+rVV10": 1087, "PBEsol": 1120, "RPBE": 845, "LDA": 1147}, "step_energy_meV_per_ang": {"r²SCAN+rVV10": 138.8, "PBEsol": 143.3, "RPBE": 106.9, "LDA": 147.2}, "agreement": "The methods agree on its sign, and their range is 29% of their mean.", "changes_in_PBEsol's_energy_per_period_in_numerical_checks": {"a slab about 13 Å thick in place of 18": "+18 meV (2%)", "a k-mesh about 1.25 times as coarse each way": "+0 meV (0%)", "the two flat slabs of the nearest thicknesses in place of the line through all": "-9 meV (1%)"}, "trial_with_spin": "In r²SCAN+rVV10, on the relaxation's k-mesh and begun with 1 μB on each transition-metal atom, the thinner slab kept no moment over 0.05 μB.", "vicinal_face's_surface_energy_J_per_m2": {"r²SCAN+rVV10": 2.744, "PBEsol": 2.628, "RPBE": 2.148, "LDA": 2.696}, "vicinal_face's_work_function_eV": {"r²SCAN+rVV10": 4.19, "PBEsol": 4.2, "RPBE": 4.01, "LDA": 4.39}, "step_dipole_debye_per_period": {"r²SCAN+rVV10": -0.018, "PBEsol": 0.064, "RPBE": 0.019, "LDA": 0.062}, "change_in_PBEsol's_dipole_on_the_thinner_slab": "-0.016 debye (25%)", "in_PBEsol": {"missing_neighbours_per_period_beyond_the_terraces'": 6.0, "fall_in_the_step's_energy_by_relaxation_meV_per_period": 276, "slab": {"face": "(4 3 -3)", "atoms": {"Mo": 28, "Si": 56}, "thickness_in_the_terrace's_layers": 8.0, "cell_ang": [[7.818, 0.0, 0.0], [-1.959, 8.218, 0.0], [0.0, 0.0, 28.7]], "upper_face's_atoms_that_lack_neighbours": ["Si at 1.40 4.58 22.70; 6 neighbours; moved by +0.10 -0.08 -0.02; bonds -0.8%", "Mo at 3.93 4.63 22.61; 6 neighbours; moved by +0.02 -0.02 -0.11; bonds -3.1%; d centre -2.18 eV", "Si at 6.48 4.64 22.55; 6 neighbours; moved by -0.03 -0.02 -0.17; bonds -1.6%", "Si at 2.60 2.52 22.06; 8 neighbours; moved by +0.00 +0.04 -0.04; bonds -0.9%", "Si at 5.21 2.48 22.03; 8 neighbours; moved by +0.00 +0.00 -0.07; bonds -1.2%", "Mo at -0.03 2.51 22.00; 8 neighbours; moved by -0.02 +0.03 -0.10; bonds -1.2%; d centre -2.44 eV", "Si at 6.50 0.35 21.47; 8 neighbours; moved by -0.01 +0.04 -0.01; bonds -0.3%", "Si at 1.29 0.31 21.44; 8 neighbours; moved by -0.01 +0.00 -0.04; bonds -0.3%", "Mo at 3.90 0.35 21.37; 8 neighbours; moved by -0.01 +0.04 -0.10; bonds -1.4%; d centre -2.39 eV", "Si at 3.25 6.38 21.02; 9 neighbours; moved by +0.00 +0.02 +0.16; bonds +0.8%", "Si at 0.64 6.39 20.99; 9 neighbours; moved by -0.01 +0.03 +0.14; bonds +1.0%", "Mo at 5.87 6.35 20.83; 9 neighbours; moved by +0.02 -0.01 -0.03; bonds -0.6%; d centre -2.57 eV"]}}, "terrace's_surface_energy_J_per_m2": {"r²SCAN+rVV10": 2.573, "PBEsol": 2.443, "RPBE": 2.019, "LDA": 2.504}, "terrace's_work_function_eV": {"r²SCAN+rVV10": 4.18, "PBEsol": 4.24, "RPBE": 4.02, "LDA": 4.43}, "bulk_lattices_ang": {"r²SCAN+rVV10": {"a": 3.199, "c": 7.813}, "PBEsol": {"a": 3.191, "c": 7.822}, "RPBE": {"a": 3.229, "c": 7.898}, "LDA": {"a": 3.18, "c": 7.794}}, "run_times": ["r²SCAN+rVV10 fit of a bulk lattice, in VASP (3 atoms): 1,175 s on 16 vCPUs (AMD EPYC).", "PBEsol fit of a bulk lattice, in VASP (3 atoms): 464 s on 16 vCPUs (AMD EPYC).", "RPBE fit of a bulk lattice, in VASP (3 atoms): 415 s on 16 vCPUs (AMD EPYC).", "LDA fit of a bulk lattice, in VASP (3 atoms): 745 s on 16 vCPUs (AMD EPYC).", "PBEsol relaxation of a slab, in VASP, 4 runs (33 to 84 atoms): 672 to 4,768 s each on 32 vCPUs (AMD EPYC, Intel Xeon).", "r²SCAN+rVV10 single point of a slab, in VASP, 5 runs (33 to 84 atoms): 473 to 8,901 s each on 32 vCPUs (AMD EPYC).", "PBEsol relaxation of a slab, in VASP, 7 runs (12 to 30 atoms): 307 to 1,913 s each on 16 vCPUs (AMD EPYC, Intel Xeon).", "r²SCAN+rVV10 single point of a slab, in VASP, 7 runs (12 to 30 atoms): 735 to 4,265 s each on 16 vCPUs (AMD EPYC, Intel Xeon).", "PBEsol single point of a slab, in VASP, 5 runs (33 to 84 atoms): 1,569 to 2,341 s each on 32 vCPUs (AMD EPYC, Intel Xeon).", "PBEsol single point of a slab, in VASP, 7 runs (12 to 30 atoms): 276 to 1,912 s each on 16 vCPUs (AMD EPYC).", "RPBE single point of a slab, in VASP, 3 runs (33 to 84 atoms): 875 to 3,321 s each on 32 vCPUs (AMD EPYC, Intel Xeon).", "RPBE single point of a slab, in VASP, 7 runs (12 to 30 atoms): 281 to 1,930 s each on 16 vCPUs (AMD EPYC).", "LDA single point of a slab, in VASP, 3 runs (33 to 84 atoms): 1,580 to 3,259 s each on 32 vCPUs (AMD EPYC).", "LDA single point of a slab, in VASP, 7 runs (12 to 30 atoms): 268 to 1,947 s each on 16 vCPUs (AMD EPYC)."]}